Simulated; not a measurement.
{"formula": "LaMg3Ag", "space_group": "Pnma", "property": "magnetic ground state among collinear orders", "method": {"name": "r²SCAN", "program": "dft", "known_error": "On metals with no moment on V to Ni or in an f shell in our tests, it told rightly whether a magnet has a net moment or is an antiferromagnet in 4 of 7, gave moments to 7 of 18 that have no magnetic order, and made weak magnets' moments several times too large. Its competing phases and elements may have used any of our builds. Put on one zero, their energies agreed within 0.13 meV per atom in nine of ten, but about one magnetic run in fifty ended in another state."}, "notes": ["The moments are spins alone, and a site's is that within a sphere whose radius is about 0.4 of its atom's shortest bond."], "caution": "Some of these results are doubtful; see the notes after them.", "values": {"magnetic_order": "antiferromagnetic", "kind_of_order_is_decided_in_this_method": true, "net_moment_μB_per_formula_unit": 0.0, "site_moments_μB": {"La": [0.17, -0.17]}, "list_of_orders": [{"order": "the ground state's order (spins opposed in none of the La–La pairs at 6.59 Å and all at 6.71 Å)", "energy_meV_per_magnetic_atom": -6.8}, {"order": "spins opposed in none of the La–La pairs at 6.59 Å and half at 6.71 Å", "energy_meV_per_magnetic_atom": -2.1}, {"order": "parallel spins", "energy_meV_per_magnetic_atom": 0}, {"order": "spins opposed in all of the La–La pairs at 6.59 Å and half at 6.71 Å", "energy_meV_per_magnetic_atom": 2.7}]}, "structure": {"cell": {"a": 9.394, "b": 4.374, "c": 12.314}, "sites": [["La", "4c", 0.1692, 0.25, 0.0047], ["Mg", "4c", 0.055, 0.25, 0.4158], ["Mg", "4c", 0.3529, 0.25, 0.2838], ["Mg", "4c", 0.3957, 0.25, 0.7309], ["Ag", "4c", 0.1301, 0.25, 0.6343]], "relaxed_in": "r²SCAN", "starting_structure": "a calculated one from the Alexandria database"}, "ground_state": {"method": "r²SCAN", "program": "dft", "energy_above_hull_meV_per_atom": 47}, "notes_on_the_results": {"notes": ["By their coarse meshes of k-points, the list's energies can be several meV off.", "Spins are parallel out to 6.59 Å, and opposed in all of the La–La pairs at 6.71 Å and in none at 7.29 Å. The spins form alternating (001) layers, 6.2 Å apart. DFT often gives a metal weak moments that the real one lacks, so this one's may not be real.", "This is the lowest state found from 11 collinear starts. The list's distances and energies, per La, are from rougher runs with fewer k-points, on the structure relaxed from parallel spins. With the full k-points, and relaxed only where that promised a gain, this state lies 8.4 meV per La below parallel spins. Relaxing this order promised next to no gain, so its structure is the one to which the parallel start relaxed. The list leaves out the state without moments, which lies at +15.1."]}}